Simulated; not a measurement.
{"formula": "CaFeSnF6", "space_group": "P4_2nm", "property": "piezoelectric response", "method": {"name": "r²SCAN+U (U = 2.5 eV on Fe), from the Berry phases and stresses of strained cells, the Born charges and the vibrations at Γ, at 0 K", "program": "dft", "known_error": "In our tests of r²SCAN on three crystals like wurtzite, d₃₃ was 2 to 20% from the measured one, and a soft crystal's coefficients, or those whose electrons' and atoms' parts largely cancel, can be much further off; none of those tests was on a magnet."}, "notes": ["The values leave out spin–orbit coupling.", "The remaining notes are on the crystal's structure and ground state.", "In our tests on five chlorides and bromides, the gap in r²SCAN with a U was up to 1.5 eV too narrow. We have tested no fluoride, whose gap may be several eV too narrow.", "r²SCAN+U can choose the wrong magnetic order, or give one to a crystal that really has none."], "caution": "Some of these results are doubtful; see the notes after them.", "structure": {"cell": {"a": 5.165, "c": 10.591}, "sites": [["Ca", "2a", 0, 0, 0], ["Fe", "2a", 0, 0, 0.3359], ["Sn", "2a", 0, 0, 0.664], ["F", "4c", 0.179, 0.179, 0.1745], ["F", "4c", 0.1874, 0.1874, 0.5014], ["F", "4c", 0.2331, 0.2331, 0.8604]], "relaxed_in": "r²SCAN+U (U = 2.5 eV on Fe)", "starting_structure": "a calculated one from the Alexandria database"}, "values": {"largest_longitudinal_e_C_per_m2": null, "largest_longitudinal_d_pC_per_N": null, "largest_shear_d_pC_per_N": null, "size_of_hydrostatic_d_pC_per_N": null, "largest_longitudinal_g_mV_m_per_N": null, "largest_thickness_coupling_k2_percent": null, "largest_shear_thickness_coupling_k2_percent": null, "largest_clamped_film_e31f_C_per_m2": null, "largest_harvesting_figure_GPa": null, "e_C_per_m2": null, "d_pC_per_N": null}, "ground_state": {"method": "r²SCAN+U", "program": "dft", "energy_above_hull_meV_per_atom": 102, "magnetic_order": "ferromagnetic", "kind_of_order_is_decided_in_this_method": false}, "notes_on_the_results": {"notes": ["Those differ slightly, which adds to the error of any difference between the runs, and can by itself fail a check.", "No reliable coefficients were found. A vibration at Γ is imaginary, at 46i cm⁻¹, so in r²SCAN+U the crystal would distort, unless zero-point motion or heat holds it. The response to a strain is given only at a minimum. That vibration's kinetic energy is 70% F and 26% Sn. Moving the atoms along the vibration at 46i cm⁻¹ would lower the space group to Cm or Pc, or further, depending on how its components are combined.", "The remaining notes are on the crystal's structure and ground state.", "The magnetic order is undecided, since the lowest states are too close to rank with confidence."]}, "run_times": {"this_property": ["r²SCAN+U finite-difference Γ-point phonons with their ground state (18 atoms, 75 k-points, spin-polarised): 2.7 min on 16 vCPUs (AMD EPYC).", "r²SCAN+U single point with Berry-phase polarisation, 7 runs (18 atoms, 75 k-points, spin-polarised): 29 to 42 s each on 4 vCPUs (Intel Xeon), summing to 4.6 min.", "r²SCAN+U single point with Berry-phase polarisation, 15 runs (18 atoms, 75 k-points, spin-polarised): 11 to 51 s each on 16 vCPUs, summing to 7.3 min.", "HSE06 single point (18 atoms, 8 k-points, spin-polarised): 83 s on 16 vCPUs (Intel Xeon).", "HSE06 DFPT permittivity and Born charges with their ground state (18 atoms, 8 k-points, spin-polarised): 9.3 min on 16 vCPUs (Intel Xeon).", "PBEsol+U single point, 5 runs (18 atoms, spin-polarised): from 7 s (16 k-points, light settings) to 36 s (128 k-points) on 4 vCPUs (Intel Xeon), summing to 84 s.", "PBEsol+U search for the lowest filling of the orbitals, 2 runs (18 atoms, 8 k-points, spin-polarised, light settings): 6 to 41 s each on 4 vCPUs (Intel Xeon).", "PBEsol+U single point with band energies, 3 runs (18 atoms, 128 k-points, spin-polarised): from 8 s (bands at 22 k-points) to 32 s (bands at 20 k-points) on 16 vCPUs, summing to 60 s.", "PBEsol+U DFPT permittivity and Born charges with their ground state (18 atoms, 8 k-points, spin-polarised): 2.4 min on 4 vCPUs (Intel Xeon).", "PBEsol+U DFPT permittivity and Born charges with their ground state (18 atoms, 75 k-points, further k-points of its own for the field's response, spin-polarised): 23 s on 16 vCPUs (AMD EPYC).", "Together these used 6.5 vCPU-hours."]}}